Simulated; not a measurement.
{"formula": "B2S2O9", "space_group": "C2", "property": "Pockels effect", "method": {"name": "r²SCAN perturbation theory for χ⁽²⁾, the Raman tensors and the Born charges, and r²SCAN+rVV10 finite displacements for the vibrations at Γ, in a clamped cell at 0 K and at low optical frequency", "program": "The DFT code, with our own scripts for combining those by Veithen, Gonze and Ghosez's formula", "known_error": "In our tests on ten bulk crystals with gaps over 1.5 eV in r²SCAN, a main entry was typically 16% from the measured one and 0.6 to 1.3 times it, but three or four times off against films of AlN and GaN, and other entries were rougher."}, "notes": ["r is in Voigt's notation, with x along a, y along b and z normal to both. Symmetry gives the entries that aren't listed, and all change sign in the inverted crystal.", "Each largest value is over all polarisations of the light and directions of the field. The field's sense, which isn't given, is the one that makes r positive, and its parts' signs follow that.", "A field E changes the refractive index n by −n³rE/2.", "The electrons' and the ions' parts are given for the six largest entries only.", "The remaining notes are on the crystal's structure and ground state.", "The gap in r²SCAN+rVV10 is typically 20 to 30% too narrow, by our tests."], "values": {"largest_r_pm_per_V": 0.9, "largest_n3r_pm_per_V": 3.61, "largest_n3r_over_the_permittivity_along_the_field_pm_per_V": 0.83, "of_the_largest_r": {"light_polarised": "at θ = 10° from z and φ = 180° from x", "field": "along b", "electrons_part_pm_per_V": 0.59, "ions_part_pm_per_V": 0.3, "clamped_permittivity_along_the_field": 5.34, "vibrations_that_give_most": [{"frequency_cm-1": 609, "part_pm_per_V": 0.48, "kinetic_energy": "83% on O and 12% on S"}, {"frequency_cm-1": 629, "part_pm_per_V": -0.32, "kinetic_energy": "58% on O, 22% on B and 20% on S"}, {"frequency_cm-1": 657, "part_pm_per_V": 0.3, "kinetic_energy": "73% on O and 20% on S"}]}, "of_the_largest_n3r_over_the_permittivity": {"light_polarised": "at θ = 40° from z and φ = 109° from x", "field": "at θ = 19° from z and φ = 102° from x", "refractive_index": 1.602, "r_pm_per_V": 0.76, "electrons_part_pm_per_V": 0.64, "ions_part_pm_per_V": 0.12, "clamped_permittivity_along_the_field": 3.74, "vibrations_that_give_most": [{"frequency_cm-1": 985, "part_pm_per_V": -0.14, "kinetic_energy": "54% on O, 35% on S and 11% on B"}]}, "r_pm_per_V": {"r32": 0.85, "r61": -0.63, "r43": 0.61, "r12": -0.54, "r41": -0.35, "r22": -0.3, "r63": -0.26, "r52": -0.26}, "electrons_parts_pm_per_V": {"r32": 0.52, "r61": -0.56, "r43": 0.51, "r12": -0.56, "r41": -0.3, "r22": -0.04}, "ions_parts_pm_per_V": {"r32": 0.33, "r61": -0.07, "r43": 0.11, "r12": 0.02, "r41": -0.04, "r22": -0.26}, "refractive_indices_for_light_polarised": {"at θ = 9° from z and φ = 0° from x": 1.587, "along b": 1.617, "at θ = 81° from z and φ = 180° from x": 1.624}}, "structure": {"cell": {"a": 7.769, "b": 4.151, "c": 8.459, "beta": 95.16}, "sites": [["B", "4c", 0.0019, 0, 0.8536], ["S", "4c", 0.1679, 0.4986, 0.7291], ["O", "2a", 0, 0.8552, 0], ["O", "4c", 0.0361, 0.7659, 0.7253], ["O", "4c", 0.1321, 0.2671, 0.8615], ["O", "4c", 0.166, 0.1614, 0.208], ["O", "4c", 0.1685, 0.3501, 0.5798]], "relaxed_in": "r²SCAN+rVV10", "starting_structure": "a calculated one from the Materials Project"}, "ground_state": {"method": "r²SCAN+rVV10", "program": "dft", "energy_above_hull_meV_per_atom": 0, "magnetic_order": "none"}, "notes_on_the_results": {"notes": ["The electrons' response keeps r²SCAN's own gap, which is about 7.8 eV on its k-mesh, though a mesh can miss the band edges. The cell is clamped, as above its acoustic resonances, so the part that a piezoelectric strain adds is left out.", "The product n³r is largest for about the same light and field as r."]}, "run_times": {"this_property": ["r²SCAN DFPT Raman tensors and χ⁽²⁾ with their ground state (13 atoms, 32 k-points, 75-point k-mesh for the density and further k-points of its own for the field's response): 19 s on 16 vCPUs (AMD EPYC).", "r²SCAN+rVV10 finite-difference Γ-point phonons with their ground state (13 atoms, 72 k-points): 66 s on 16 vCPUs (AMD EPYC).", "r²SCAN DFPT permittivity and Born charges with their ground state (13 atoms, 72 k-points, further k-points of its own for the field's response): 12 s on 16 vCPUs (AMD EPYC).", "Together these used 26 vCPU-minutes."]}}